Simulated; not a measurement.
{"formula": "ScSn3", "space_group": "Cmcm", "property": "Bader charges", "method": {"name": "r²SCAN, with Bader's analysis of the density", "program": "our DFT code", "known_error": "In our tests on over 100 crystals, our DFT code's and VASP's mean charges of an element differed by 0.01 e in the median, and by about 0.3 e at most, in perchlorates, where our DFT code's match a calculation with all the electrons."}, "notes": ["Sites are numbered by element in the order of the structure's list, and are given only where an element's atoms differ by 0.05 e or more.", "A Bader charge is not an oxidation state: in a salt it's usually smaller, and in an alloy it also counts how the atoms share the space.", "Our own script averages the atoms' charges, and gives any maximum of the density on a bond between two like atoms of a non-metal or metalloid to those atoms.", "Electrons between the atoms, as in an electride, count as an atom's unless the density has a maximum there.", "The values leave out spin–orbit coupling.", "The remaining notes are on the crystal's structure and ground state.", "r²SCAN puts grey tin, the reference for Sn, about 0.1 eV per atom too far below white tin, the metal (against the real difference in Mehl et al., arXiv:2010.07168). So a metal's formation energy can be about 0.1 eV too high for each Sn atom, as our fit to measured intermetallics also finds, with a wide scatter. That changes its energy above the hull only where elemental Sn is a competing phase."], "values": {"mean_charges_e": {"Sc": 1.43, "Sn": -0.48}, "charges_of_unlike_sites_e": {"Sn1": -0.9, "Sn2": -0.28, "Sn3": -0.26}, "mean_basin_volumes_Å3": {"Sc": 13.1, "Sn": 28.5}}, "structure": {"cell": {"a": 4.289, "b": 21.336, "c": 4.317}, "sites": [["Sc", "4c", 0, 0.0759, 0.25], ["Sn", "4c", 0, 0.4531, 0.25], ["Sn", "4c", 0, 0.6813, 0.25], ["Sn", "4c", 0, 0.8184, 0.25]], "relaxed_in": "r²SCAN", "starting_structure": "a calculated one from the Alexandria database"}, "ground_state": {"method": "r²SCAN", "program": "our DFT code", "energy_above_hull_meV_per_atom": 27, "magnetic_order": "none"}, "run_times": {"this_property": ["Our DFT code, r²SCAN single point with Bader charges (8 atoms, 480 k-points): 21 s on 4 vCPUs (AMD EPYC)."]}}